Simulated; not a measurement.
{"formula": "TaFe2", "space_group": "P6_3/mmc", "property": "relaxed structure and ground state", "method": {"name": "r²SCAN", "program": "VASP 6.6.1", "in_general": "The crystal is relaxed with density functional theory in VASP, a plane-wave PAW code, using r²SCAN, a meta-GGA functional, with spin. DFT starts from a learned potential's guess (PET-MAD or PET-OMat) where that lies near the starting structure, and from the starting structure too where the guess goes far. A few collinear magnetic orders are tried wherever a moment survives, and the relaxation keeps the starting symmetry unless such an order lowers it. All this is at 0 K, for perfectly ordered crystals, without zero-point energy, spin–orbit coupling, a Hubbard U or long-range dispersion forces. VASP gives the energies, forces and stresses, and our own optimiser moves the atoms and the cell, with the stress corrected for the finite cutoff.", "caveats": ["In our tests r²SCAN made most magnetic metals' net moments too large, a few by over half. A weak moment can be several times too large, and even a large one may not be real.", "r²SCAN puts the magnetic metals Cr, Fe and Co too low in energy beside many of their compounds, so one that has been made can seem unstable, most of all where that element is among its competing phases. In our tests, the formation energies of CoSb, Co₂P, Zr₂Co, HfCo₂, FeGe, FeSi and Cr₃Si lay about 0.1 to 0.2 eV per atom above measured ones, but those of Pt's alloys with Cr or Fe (CrPt₃, FePt, FePt₃ and Fe₃Pt) lay about as far below."]}, "notes": ["r²SCAN puts the magnetic metals Cr, Fe and Co too low in energy beside many of their compounds, so one that has been made can seem unstable, most of all where that element is among its competing phases. In our tests, the formation energies of CoSb, Co₂P, Zr₂Co, HfCo₂, FeGe, FeSi and Cr₃Si lay about 0.1 to 0.2 eV per atom above measured ones, but those of Pt's alloys with Cr or Fe (CrPt₃, FePt, FePt₃ and Fe₃Pt) lay about as far below.", "In our tests r²SCAN made most magnetic metals' net moments too large, a few by over half. A weak moment can be several times too large, and even a large one may not be real."], "structure": {"cell": {"a": 4.858, "c": 7.898}, "sites": [["Ta", "4f", "1/3", "2/3", 0.0577], ["Fe", "2a", 0, 0, 0], ["Fe", "6h", 0.8307, 0.6614, 0.25]], "relaxed_in": "r²SCAN", "starting_structure": "a calculated one from the Materials Project", "before_relaxation": {"space_group": "P6_3/mmc", "cell": {"a": 4.865, "c": 7.906}, "sites": [["Ta", "4f", "1/3", "2/3", 0.0577], ["Fe", "2a", 0, 0, 0], ["Fe", "6h", 0.8307, 0.6614, 0.25]]}}, "values": {"volume_Å3_per_atom": 13.45, "density_g_per_cm3": 12.04, "formation_energy_eV_per_atom": -0.087, "cohesive_energy_eV_per_atom": 5.83, "band_gap_eV": 0.0, "magnetic_order": "ferromagnetic", "net_spin_moment_μB_per_formula_unit": 4.29, "largest_atomic_spin_moment_μB": 2.54}, "notes_on_the_results": {"notes": ["Relaxed TaFe₂: space group P6_3/mmc, 12 atoms in the primitive cell, 13.45 Å³ per atom, 12.04 g/cm³", "Neighbours: Ta has 12 Fe (3 at 2.79, 3 at 2.84 and 6 at 2.86 Å) and 4 Ta (3 at 2.95 and 1 at 3.04 Å). Fe1 has 6 Fe at 2.43 Å and 6 Ta at 2.84 Å [icosahedron]. Fe2 has 6 Fe (2 at 2.39, 2 at 2.43 and 2 at 2.47 Å) and 6 Ta (2 at 2.79 and 4 at 2.86 Å) [icosahedron].", "Formation energy: −0.087 eV per atom, from bcc Ta (space group Im-3m) and ferromagnetic bcc Fe (space group Im-3m).", "Cohesive energy: 5.83 eV per atom, from free atoms. The elements' own are Ta 7.90, Fe 4.66. These all leave out spin–orbit coupling, which usually lowers a free atom's energy more than a bound one's, and so would probably lower the crystal's cohesive energy by up to about 0.19 eV per atom.", "Magnetism: ferromagnetic, with a net moment of 4.29 μB per formula unit (μ₀M = 1.239 T). The moments within atomic spheres, whose radii are about 0.4 of each atom's shortest bond and so grow with it, are Ta −0.27, Fe1 2.54, Fe2 2.44 μB. The opposed moments on Ta are too small to count in the order's name, and over 0.5 μB they would make it ferrimagnetic.", "This is the lowest state found from 11 collinear starts. On the structure relaxed from parallel spins, rougher runs with fewer k-points give the states these energies in meV per Fe, by the share of pairs that are opposed: parallel, 0; 2/3 of Fe2–Fe2 at 2.39 Å and none of Fe1–Fe2 at 2.43 Å, +51; none of Fe2–Fe2 at 2.39 Å and half of Fe1–Fe2 at 2.43 Å, +52. With each relaxed and with the full k-points, the best other state lies 43 meV per Fe higher. The list leaves out further states, from +67 up.", "Band gap (r²SCAN): none, so it is a metal. The density of states at the Fermi level, averaged over about 0.1 eV, is 0.83 per eV per atom. Its spin polarisation is 34%, in favour of the majority spin."]}, "run_times": {"this_calculation": ["VASP, r²SCAN single point, 6 runs (12 atoms, light settings): from 5.3 min (48 k-points, spin-polarised) to 83 min (196 k-points, spin-polarised) on 4 vCPUs (AMD EPYC), summing to 2.4 h.", "VASP, r²SCAN single point, 10 runs (spin-polarised): from 10 min (12 atoms, 320 k-points) to 64 min (24 atoms, 96 k-points, light settings) on 16 vCPUs, summing to 6.9 h.", "The learned potential PET-OMat, finite-difference Hessian to precondition DFT's relaxation, 4 runs: from 10 s to 15 s (both of those: 12 atoms) on 4 vCPUs (AMD EPYC), summing to 52 s.", "VASP, r²SCAN relaxation, 2 runs (12 atoms, spin-polarised): 39 min (196 k-points, 8 steps) and 78 min (144 k-points, 12 steps) on 16 vCPUs (AMD EPYC).", "VASP, r²SCAN relaxation, 2 runs (24 atoms, 60 k-points, spin-polarised): 2.6 h (9 steps) and 4.9 h (13 steps) on 32 vCPUs (AMD EPYC).", "VASP, r²SCAN single point with band energies (12 atoms, 320 k-points, bands at 88 k-points, spin-polarised): 41 min on 16 vCPUs (AMD EPYC).", "Together these used 404 vCPU-hours."]}}